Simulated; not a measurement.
{"formula": "Ta2NiRh5", "space_group": "Pbam", "property": "Bader charges", "method": {"name": "r²SCAN, with Bader's analysis of the density", "program": "our DFT code", "known_error": "In our tests on over 100 crystals, our DFT code's and VASP's mean charges of an element differed by 0.01 e in the median, and by about 0.3 e at most, in perchlorates, where our DFT code's match a calculation with all the electrons."}, "notes": ["A Bader charge is not an oxidation state: in a salt it's usually smaller, and in an alloy it also counts how the atoms share the space.", "Our own script averages the atoms' charges, and gives any maximum of the density on a bond between two like atoms of a non-metal or metalloid to those atoms.", "Electrons between the atoms, as in an electride, count as an atom's unless the density has a maximum there.", "The values leave out spin–orbit coupling."], "caution": "The crystal's structure or ground state is in some doubt; see the notes after the results.", "structure": {"cell": {"a": 5.411, "b": 10.797, "c": 3.853}, "sites": [["Ta", "4g", 0.2454, 0.3758, 0], ["Ni", "2b", 0, 0, 0.5], ["Rh", "2d", 0, 0.5, 0.5], ["Rh", "4g", 0.2371, 0.1214, 0], ["Rh", "4h", 0.0127, 0.7515, 0.5]], "relaxed_in": "r²SCAN", "starting_structure": "a calculated one from the Alexandria database"}, "values": {"mean_charges_e": {"Ta": 1.56, "Ni": -0.18, "Rh": -0.59}, "mean_basin_volumes_Å3": {"Ta": 12.2, "Ni": 11.5, "Rh": 15.3}}, "ground_state": {"method": "r²SCAN", "program": "our DFT code", "energy_above_hull_meV_per_atom": 6, "magnetic_order": "ferromagnetic", "kind_of_order_is_decided_in_this_method": false}, "notes_on_the_results": {"notes": ["The remaining notes are on the crystal's structure and ground state.", "The magnetic order is undecided, since the lowest states are too close to rank with confidence. DFT often gives a metal weak moments that the real one lacks, so this one's may not be real."]}, "run_times": {"this_property": ["Our DFT code, r²SCAN single point with Bader charges (16 atoms, 440 k-points, spin-polarised): 89 s on 16 vCPUs (AMD EPYC)."]}}